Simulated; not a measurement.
{"property": "how strain changes a point defect's energies", "host": "rock-salt ZrN", "formula": "ZrN", "defect": "Cl on a site of N", "symbol": "Cl_N", "method": "Plane-wave PAW DFT, in a supercell of 128 sites with 6×6×6 k-points, Methfessel–Paxton smearing of 0.2 eV and the defect's own symmetry, at 0 K and without vibrations, dispersion or spin–orbit coupling. It started on that site and was rattled and relaxed, and no other site was searched. PBEsol relaxed the atoms to 0.005 eV/Å without strain, and to 0.01 at each strain of the series. r²SCAN and RPBE each moved the atoms again, without strain. Each method has its own lattice and elastic constants, and its cutoff's middle is 510 eV in PBEsol, 570 eV in r²SCAN and 510 eV in RPBE. Each relaxed cell was searched for lower electronic states of that symmetry. A strained one starts from the unstrained structure and magnetic order, so another form may come lower under strain. Dipoles come from the stress less the perfect supercell's, averaged over the defect's own symmetry.", "known_error": "On about 4×4×4 k-points the main method (PBEsol, or RPBE in Fe, Co and Ni) missed 63 measured volumes of solutes and vacancies in elemental metals by just over 25% of their mean size on average, with every clear sign right, which narrowly fails a mark that was set beforehand. It was worst in iron and for both vacancies that were checked, whose contractions came out about twice the measured ones. No compound was checked. The series' departures from straight lines depend on the k-mesh, and are unsure.", "definitions": "Strain and stress are positive in tension. The conventional cell's a lies along x and its b in the plane of x and y, and tensors are listed as xx, yy, zz, yz, xz and xy. The elastic dipole is minus the formation energy's slope in the strain, with the atoms' chemical potentials fixed. The relaxation volume is that energy's slope in the pressure, where 1 Å³ is 6.24 meV/GPa. It's the crystal's change of volume at a fixed number of sites. An atom's listed neighbours are only its nearest, and may leave out bonds that are over about a tenth longer. Under biaxial strain the crystal is a film on the named plane with a free face, and under uniaxial stress a bar along the named direction with free sides, both by linear elasticity.", "notes": [], "host_crystal": {"space_group": "Fm-3m", "a_b_c_Å": {"PBEsol": [4.552, 4.552, 4.552], "r²SCAN": [4.586, 4.586, 4.586], "RPBE": [4.619, 4.619, 4.619]}, "volume_per_atom_Å3": {"PBEsol": 11.79, "r²SCAN": 12.06, "RPBE": 12.32}, "bulk_modulus_GPa": {"PBEsol": 269, "r²SCAN": 262, "RPBE": 237}, "elastic_constants_in_PBEsol_GPa": {"C11": 582, "C12": 112, "C44": 124}}, "structure_in_PBEsol": {"point_group_within_0.04_Å": "m-3m", "in_words": "One Cl has 6 Zr at 2.49 Å, and lies on a site of N, which in the perfect crystal has 6 neighbours at a mean 2.28 Å.", "nearest_atoms_Å": ["Cl 0.00 0.00 0.00", "Zr -2.49 0.00 0.00", "Zr 0.00 0.00 -2.49", "Zr 0.00 2.49 0.00", "Zr 0.00 -2.49 0.00", "Zr 0.00 0.00 2.49", "Zr 2.49 0.00 0.00"]}, "Bader_charges_and_volumes_in_PBEsol": "Cl -1.02 e and 16.2 Å³; the perfect host's N -1.87 e and 12.0 Å³; the perfect host's Zr +1.87 e and 11.6 Å³", "elastic_dipole_eV": {"PBEsol": [18.0, 18.0, 18.0, 0.0, 0.0, 0.0], "r²SCAN": [19.4, 19.4, 19.4, 0.0, 0.0, 0.0], "RPBE": [18.6, 18.6, 18.6, 0.0, 0.0, 0.0]}, "relaxation_volume_Å3": {"PBEsol": 10.7, "r²SCAN": 11.8, "RPBE": 12.6}, "slopes_of_the_formation_energy": {"meV_per_%_of_biaxial_strain": {"(0 0 1)": {"PBEsol": -290, "r²SCAN": -305, "RPBE": -291}}, "meV_per_%_of_strain_under_uniaxial_stress": {"[1 0 0]": {"PBEsol": -122, "r²SCAN": -126, "RPBE": -120}}}, "agreement_of_the_methods": "Each of the defect's volumes and slopes has 3 methods. Of the 3 that aren't close to zero, they agree on every sign, and their range is a median 5% of the largest size.", "series_in_PBEsol": {"hydrostatic_pressure": {"volume_change_%": [-1.5, 0.0, 1.5], "pressure_GPa": [4.17, 0.0, -3.89], "defect": {"change_in_formation_energy_meV": [271, 0, -269], "mean_distance_from_Cl_to_its_6_nearest_Zr_Å": [2.469, 2.488, 2.507]}}, "biaxial_strain_on_(0 0 1)": {"strain_%": [-2.0, -1.0, 0.0, 1.0, 2.0], "stress_GPa": [-14.84, -6.95, 0.0, 6.1, 11.43], "volume_change_per_unit_strain": 1.61, "defect": {"change_in_formation_energy_meV": [608, 297, 0, -283, -550], "mean_distance_from_Cl_to_its_6_nearest_Zr_Å": [2.449, 2.468, 2.488, 2.509, 2.531]}}, "uniaxial_stress_along_[1 0 0]": {"strain_%": [-1.0, 0.0, 1.0], "stress_GPa": [-5.77, 0.0, 5.15], "volume_change_per_unit_strain": 0.68, "defect": {"change_in_formation_energy_meV": [126, 0, -118], "mean_distance_from_Cl_to_its_6_nearest_Zr_Å": [2.48, 2.488, 2.497]}}}, "run_times": ["PBEsol relaxation, in the DFT code (128 atoms): 96 s on 32 vCPUs (AMD EPYC).", "PBEsol relaxation and search for lower states of the perfect supercell, in the DFT code (128 atoms): 114 s on 32 vCPUs (Intel Xeon).", "PBEsol relaxation and search for lower states, in the DFT code (128 atoms): 692 s on 32 vCPUs (AMD EPYC).", "PBEsol relaxations and searches for lower states under strain of the perfect supercell, in the DFT code, 3 runs (128 atoms): 236 to 870 s each on 32 vCPUs (AMD EPYC, Intel Xeon).", "PBEsol relaxations and searches for lower states under strain, in the DFT code, 3 runs (128 atoms): 463 to 1,890 s each on 32 vCPUs (AMD EPYC, Intel Xeon).", "r²SCAN relaxation and search for lower states of the perfect supercell, in the DFT code (128 atoms): 167 s on 32 vCPUs (Intel Xeon).", "r²SCAN relaxation and search for lower states, in the DFT code (128 atoms): 550 s on 32 vCPUs (AMD EPYC).", "RPBE relaxation and search for lower states of the perfect supercell, in the DFT code (128 atoms): 165 s on 32 vCPUs (Intel Xeon).", "RPBE relaxation and search for lower states, in the DFT code (128 atoms): 692 s on 32 vCPUs (AMD EPYC)."]}